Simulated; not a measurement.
{"formula": "CaLaMgNbO6", "space_group": "Cm", "property": "surface energy and band edges", "of": {"face": "(2 0 -1)", "terminations": ["half a plane of Mg, with O at 0.75 Å and Ca at 1.23 Å beneath it as cut", "half a plane of Mg, with O at 0.72 Å and La at 1.19 Å beneath it as cut"]}, "method": {"name": "r²SCAN on a slab", "program": "dft"}, "notes": ["The cut leaves half of one plane on each side, and a face that ends in a whole plane can have very different values.", "The cut breaks 11.1 La–O (2.34 to 3.11 Å), 11.1 Mg–O (2.05 to 2.12 Å) and 3.7 Ca–O (2.35 Å) bonds per nm², for the two new faces together.", "The slab's two sides differ, so its energy and stress are their means, and any pair of numbers is in the order of the terminations.", "The slab is bare and stoichiometric. A learned potential (PET-OMat) chose its cut.", "The remaining notes are on the crystal's structure and ground state.", "In a wide-gap oxide of Ti, V, Nb, Ta, Mo or W, the gap in r²SCAN is typically 0 to 15% below the measured edge of absorption, by our tests."], "caution": "Some of these results are doubtful; see the notes after them.", "values": {"mean_surface_energy_J_per_m2": null, "ionisation_energy_eV": null, "electron_affinity_eV": null}, "structure": {"cell": {"a": 9.667, "b": 5.579, "c": 5.591, "beta": 125.25}, "sites": [["Ca", "2a", 0, 0, 0], ["La", "2a", 0.4983, 0, 0.4675], ["Mg", "2a", 0.7498, 0, 0.2305], ["Nb", "2a", 0.248, 0, 0.7293], ["O", "2a", 0.0082, 0, 0.5885], ["O", "2a", 0.4931, 0, 0.8812], ["O", "4b", 0.1979, 0.2443, 0.4315], ["O", "4b", 0.3032, 0.2488, 0.0255]], "relaxed_in": "r²SCAN", "starting_structure": "a calculated one from the Alexandria database", "slab": {"atoms": 100, "thickness_A": 22.8, "surface_cell": {"a": 5.59, "b": 9.67, "gamma": 90.1}}}, "ground_state": {"method": "r²SCAN", "program": "dft", "energy_above_hull_meV_per_atom": 6, "magnetic_order": "none"}, "notes_on_the_results": {"notes": ["Those differ slightly, which adds to the error of any difference between the runs, and can by itself fail a check.", "As cut, the slab has an electric field inside, from a polar cut or from charge that passes between its sides, and it wasn't relaxed. Another termination of this face needn't have one. Such a field tilts a slab's levels, and makes its energy depend on its thickness. So its figures are unreliable, and none is given as a value."], "on_the_method": {"known_error": "None applies, since it gives no value."}}, "run_times": {"this_property": ["The learned potential PET-OMat, first guess at the structure, which DFT may not use (10 atoms): 13 s on 4 vCPUs (Intel Xeon).", "The learned potential PET-OMat, screening and relaxations of candidate slabs, 6 runs (at most 128 atoms): from 80 s (1 face) to 7.9 min (12 faces) on 16 vCPUs, summing to 17 min.", "r²SCAN single point, 18 runs: from 9 s (20 atoms, 72 k-points) to 6.5 min (100 atoms, 60 k-points, cell with vacuum) on 16 vCPUs, summing to 35 min.", "r²SCAN single point, 3 runs (10 atoms): from 13 s to 15 s (both of those: 108 k-points) on 4 vCPUs, summing to 42 s.", "r²SCAN single point, 2 runs (50 atoms, cell with vacuum): 78 s (16 k-points) and 7.5 min (100 k-points) on 16 vCPUs (AMD EPYC).", "r²SCAN single point with band energies, 2 runs (10 atoms, bands at 1 k-point): 6 s (48 k-points) and 9 s (60 k-points) on 4 vCPUs.", "HSE06 single point with band energies (10 atoms, 48 k-points, bands at 5 k-points): 20 s on 16 vCPUs (AMD EPYC).", "Together these used 16 vCPU-hours.", "These runs were for 8 cuts of its faces together."]}}